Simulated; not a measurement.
{"formula": "Sr2Pb2EuCu3O8", "space_group": "P4/mmm", "property": "Mössbauer parameters", "of": {"nucleus": "151Eu"}, "method": {"name": "r²SCAN", "program": "dft", "known_error": "In our tests its isomer shifts missed 26 measured ones by 1.3 mm/s on average, of a range of 14."}, "notes": ["The parameters are for atoms at rest. Velocities are for the γ ray of 21.54 keV. They are calculated without the U, on the structure and in the magnetic order that r²SCAN+U gave. The coupling is eQVzz, for the ground level's tabulated quadrupole moment Q of +903 mb (Stone, IAEA, INDC(NDS)-0833, 2021).", "The isomer shift is against EuF₃, from the density at the nucleus by a straight line that is fitted to the measured shifts of 26 sites. It spreads the shifts of Eu(II) about half as widely again as they are measured. For Eu(III) it has held only in oxides and a fluoride. Beside Cl and Br, r²SCAN left that ion partly divalent, and its shift 4 mm/s too low. We haven't compared this nucleus's calculated couplings with measured ones.", "Spin–orbit coupling is left out, which can move the gradients at and beside Pb and Eu. In our tests it moved some heavy elements' by next to nothing, and Bi's in Bi₂Se₃ by over half.", "The gradients are those of the magnetic state, whose order, uneven filling of the orbitals or slight distortion can give a site a gradient or an asymmetry that the structure's symmetry forbids.", "The remaining notes are on the crystal's structure and ground state.", "r²SCAN puts Eu's filled 4f levels too high, which narrows the gap of a compound of divalent Eu or closes it, and its volume can be 5% too small. It also binds trivalent Eu too weakly, by about 0.6 eV for each Eu atom beyond its usual error, in our test against measurement.", "Beside the open 4f shell of trivalent Ce, Eu or Yb, the gap in r²SCAN+U usually opens at the 4f levels, and was 4 to 8 times too narrow in our tests on five oxides.", "r²SCAN+U can choose the wrong magnetic order, or give one to a crystal that really has none.", "Where Cu is beyond divalent, the gap and the moments can be false: r²SCAN with a U gave both to LaCuO₃, whose films are paramagnetic metals (Wang et al., arXiv:2504.07369, 2025)."], "caution": "The crystal's structure or ground state is in some doubt; see the notes after the results.", "values": {"sites": {"Eu": {"isomer_shift_mm_per_s": 0.4, "quadrupole_coupling_mm_per_s": null}}}, "structure": {"cell": {"a": 3.822, "c": 15.867}, "sites": [["Sr", "2g", 0, 0, 0.2209], ["Pb", "2h", 0.5, 0.5, 0.3868], ["Eu", "1a", 0, 0, 0], ["Cu", "1b", 0, 0, 0.5], ["Cu", "2h", 0.5, 0.5, 0.1073], ["O", "2g", 0, 0, 0.3828], ["O", "2h", 0.5, 0.5, 0.2515], ["O", "4i", 0, 0.5, 0.0948]], "relaxed_in": "r²SCAN+U (U = 3 eV on Cu)", "starting_structure": "a calculated one from the Materials Project"}, "ground_state": {"method": "r²SCAN+U", "program": "dft", "energy_above_hull_meV_per_atom": 6, "magnetic_order": "antiferromagnetic"}, "notes_on_the_results": {"notes": ["At Eu the calculation gives a quadrupole coupling eQVzz of −10.64 mm/s, from Vzz = −8.47 along c and η = 0, with Vzz in 10²¹ V/m².", "No quadrupole coupling is given as a value, since the f shell isn't half full, and this calculation can't be relied on for which of its orbitals are filled.", "No hyperfine field is given, since in our tests at Eu and Gd its contact part was 3 to 8 times the whole measured field.", "The remaining notes are on the crystal's structure and ground state.", "Its Eu has a moment of about 6 μB, which marks it as trivalent, or nearly so. The real trivalent ion has no moment in its ground state, since its orbital moment, which is left out here, cancels its spin. r²SCAN+U also puts its one empty majority-spin 4f level at or just above the Fermi level, which closes any real gap or makes it far too narrow.", "The electrons with a U may settle in several states, and this is the lowest that a search found in this cell.", "The ground state's band edges weren't searched for again with spin–orbit coupling, so its gap with that may be too wide."]}, "run_times": {"this_property": ["r²SCAN single point (32 atoms, 18 k-points, spin-polarised): 3.4 min on 4 vCPUs (AMD EPYC).", "r²SCAN single point (32 atoms, 100 k-points, spin-polarised): 4.5 min on 16 vCPUs (Intel Xeon).", "r²SCAN single point with electric field gradients (32 atoms, 100 k-points, spin-polarised): 2.0 min on 16 vCPUs (AMD EPYC).", "Together these used 2.0 vCPU-hours."]}}